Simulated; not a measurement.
{"molecule": "WCp(NO)", "what": "The cross section and rate for the ionisation of (cyclopentadienyl)(nitrosyl)tungsten by electrons, with its polarisability, in the gas", "formula": "C5H5NOW", "ligands": {"Cp": "cyclopentadienyl", "NO": "nitrosyl"}, "about": "Each species is calculated as one molecule in vacuum, in its lowest form found. Molecules are chosen to fill series, and some have never been made.", "series": ["The ions of WCp(CO)ₙ(NO), in the gas"], "method": {"structure": "The lowest form found of the neutral, a triplet, from starts that the learned potential OrbMol-v2 proposed. It was relaxed in ωB97X-D3(BJ), in PySCF.", "cross_section": "The binary-encounter-Bethe (BEB) model of Kim and Rudd (Phys. Rev. A 50, 3954), a formula with no fitted constant, on the binding and kinetic energies of Hartree–Fock orbitals from PySCF 2.15.1. Those are in def2-TZVP. The level with the largest share (89%) of the orbital that ωB97X-D3(BJ)'s ion lacks is moved to ωB97M-V's vertical ionisation energy, as is any that lies above that, and the others keep Hartree–Fock's energies, which are often too deep. The rates depend strongly on those levels, so they're rougher than the peak. It's the total over all the ions that a collision gives, but leaves out excitation followed by autoionisation. Orbitals of like energies are listed together. Atoms beyond Ne have that basis uncontracted, and SBKJC core potentials, after Huo and Kim (Chem. Phys. Lett. 319, 576). Ionisation from those cores is left out.", "on_G₀W₀'s_levels": "The same sum, on ωB97X-D3(BJ)'s orbitals in that basis, with their binding energies from PySCF's G₀W₀ (density-fitted, by analytic continuation), and with no level moved. Each estimates a band of the photoelectron spectrum, without spin–orbit coupling, though beyond about 20 eV a real band often breaks up into satellites. Levels that DFT puts deeper than 40 eV only keep DFT's energies, and are marked so. A level's make-up is Löwdin's, in the free atoms' orbitals. Each spin has levels of its own, which only roughly stand for the ion's multiplets.", "dipole_and_polarisability": "ωB97M-V without its VV10 term, in PySCF, with all electrons in x2c-TZVPPall and diffuse functions. The polarisability is the electronic part alone, from the dipole in small static fields."}, "checks_against_measurements": ["On 1 measured peak cross section of a transition metal's compound, BEB on Hartree–Fock's levels is off by 0.30 Å² (2.0%), but that is too few to judge. BEB on G₀W₀'s levels is off by 9.7%.", "The rates, and the cross sections away from the peak, aren't checked.", "On 23 measured first photoelectron bands of transition metals' compounds (mostly closed shells), G₀W₀ is off by a mean of 0.25 eV (2.6%) and at most 0.7 eV, which passes the limit of 5% that was set beforehand. Their deeper levels aren't checked.", "On 16 measured polarisabilities (of hydrides, halides, three metallocenes and OsO4), ωB97M-V is off by a mean of 0.31 Å³ (3.6%), which passes the limit of 6% that was set beforehand, as do its trends. It had no case like this one, so this counts as unchecked."], "doubts": ["Some of these results are doubtful; see the notes after them."], "vertical_ionisation_energy_eV": {"ωB97M-V": 6.68, "PBE0-D3(BJ)": 6.69, "r²SCAN-D4": 6.73, "B2GP-PLYP-D3(BJ)": 6.75, "CCSD(T)": 6.82}, "Hartree–Fock_orbitals_[binding_eV,kinetic_eV,electrons]": [[7.0, 37.0, 1, "moved to the ionisation energy"], [9.1, 39.1, 1], [9.4, 38.0, 1], [9.5, 53.9, 1], [9.7, 43.7, 1], [10.0, 55.3, 1], [10.3, 33.8, 1], [10.4, 37.8, 1], [10.7, 33.3, 1], [11.4, 35.6, 1], [13.7, 42.4, 1], [14.7, 47.9, 1], [15.2, 35.9, 5], [15.3, 29.6, 1], [16.0, 33.5, 4], [17.2, 58.6, 1], [18.0, 63.8, 1], [18.2, 54.9, 2], [20.2, 26.4, 2], [21.0, 35.9, 4], [22.6, 67.5, 1], [26.0, 73.1, 1], [27.2, 41.4, 4], [32.9, 38.4, 2], [38.4, 71.9, 1], [40.5, 75.7, 1], [50.4, 50.6, 2], [52.1, 48.6, 1], [55.5, 48.7, 3], [91.7, 36.8, 1], [94.8, 36.0, 1], [306.7, 435.9, 10], [424.9, 602.0, 2], [559.6, 794.5, 2]], "BEB_cross_section_Å²": {"8 eV": 0.208, "10 eV": 0.663, "12 eV": 1.82, "15 eV": 3.63, "20 eV": 7.08, "30 eV": 12.4, "50 eV": 17.0, "70 eV": 18.1, "100 eV": 17.8, "200 eV": 14.4, "500 eV": 8.57, "1000 eV": 5.23}, "its_peak": {"eV": 77, "Å²": 18.2}, "BEB_rate_coefficient_for_Maxwellian_electrons_m³_per_s": {"kT = 2 eV": {"value": 1e-15, "with_the_methods'_highest_and_lowest_ionisation_energies": [9.6e-16, 1e-15]}, "kT = 3 eV": {"value": 5.7e-15, "with_the_methods'_highest_and_lowest_ionisation_energies": [5.6e-15, 5.7e-15]}, "kT = 5 eV": {"value": 2.9e-14, "with_the_methods'_highest_and_lowest_ionisation_energies": [2.9e-14, 2.9e-14]}, "kT = 10 eV": {"value": 1.3e-13, "with_the_methods'_highest_and_lowest_ionisation_energies": [1.3e-13, 1.3e-13]}}, "on_G₀W₀'s_levels": {"G₀W₀_levels_[binding_eV,kinetic_eV,electrons,make-up]": [[6.6, 45.0, 1, "34% W 5d, 23% O 2p"], [7.2, 53.6, 1, "40% O 2p, 32% W 5d"], [7.5, 45.1, 1, "73% W 5d"], [7.7, 54.4, 1, "40% O 2p, 38% W 5d"], [7.8, 37.6, 1, "65% W 5d, 22% W 6s"], [7.8, 45.3, 1, "74% W 5d"], [9.9, 33.0, 2, "81% C 2p"], [10.1, 33.2, 1, "81% C 2p"], [10.4, 34.5, 1, "71% C 2p, 23% W 5d"], [13.6, 46.0, 1, "39% N 2p, 35% O 2p"], [13.8, 37.7, 6, "73% C 2p"], [14.0, 44.0, 1, "33% C 2p, 26% O 2p"], [14.2, 48.6, 2, "41% N 2p, 40% O 2p"], [14.3, 34.0, 2, "69% C 2p"], [14.3, 39.5, 2, "46% C 2p"], [15.2, 58.7, 2, "38% O 2p"], [18.2, 26.7, 2, "54% C 2p, 29% H 1s"], [18.6, 36.7, 4, "48% C 2p, 26% C 2s"], [20.1, 70.9, 1, "36% N 2s, 20% O 2s"], [20.5, 72.3, 1, "37% N 2s, 21% O 2s"], [23.2, 42.2, 4, "55% C 2s, 29% C 2p"], [27.6, 39.0, 2, "61% C 2s, 24% C 2p"], [32.9, 74.6, 2, "48% O 2s, 26% N 2s"], [47.0, 50.2, 2, "98% W 5p", "DFT's"], [48.6, 49.1, 4, "97% W 5p", "DFT's"], [83.7, 37.0, 2, "96% W 5s", "DFT's"], [280.6, 435.4, 10, "99% C 1s", "DFT's"], [394.4, 601.4, 2, "100% N 1s", "DFT's"], [522.9, 793.8, 2, "100% O 1s", "DFT's"]], "BEB_cross_section_Å²": {"8 eV": 0.385, "10 eV": 1.67, "12 eV": 3.29, "15 eV": 5.72, "20 eV": 10.2, "30 eV": 16.5, "50 eV": 21.3, "70 eV": 22.3, "100 eV": 21.6, "200 eV": 17.1, "500 eV": 10.1, "1000 eV": 6.11}, "its_peak": {"eV": 72, "Å²": 22.3}, "BEB_rate_coefficient_for_Maxwellian_electrons_m³_per_s": {"kT = 2 eV": 1.9e-15, "kT = 3 eV": 9.7e-15, "kT = 5 eV": 4.4e-14, "kT = 10 eV": 1.8e-13}, "agreement": "Its first level, at 6.61 eV, is within 1% of ωB97M-V's vertical ionisation energy without its spin–orbit shift. Its peak is 23% above that on Hartree–Fock's levels, and its rate at kT = 3 eV is 69% above theirs."}, "in_ωB97M-V": {"dipole_moment_D": 5.08, "mean_polarisability_Å³": 18.3}, "atoms_in_ωB97X-D3(BJ)_Å": "W 0.000 0.000 0.000; C -1.138 1.120 1.809; C -0.267 0.134 2.350; C -0.671 -1.137 1.836; C -1.812 -0.926 0.988; C -2.102 0.473 0.986; H -1.081 2.192 1.998; H 0.563 0.314 3.032; H -0.226 -2.102 2.076; H -2.377 -1.704 0.476; H -2.915 0.958 0.446; N 0.648 -1.196 -1.159; O 1.052 -2.037 -1.905", "notes_on_the_results": {"doubts": ["The quintet of WCp(NO) lies too close to its triplet to be sure of its spin.", "The methods disagree on the spin of WCp(NO): the singlet is lower in B2GP-PLYP-D3(BJ), by up to 0.64 eV. The relaxed WCp(NO) is taken as the triplet in every method.", "In ωB97M-V, WCp(NO) is a mixture of spins (⟨S²⟩ is 2.22, against 2.00 for a pure triplet), and no energy is corrected for that.", "In ωB97M-V, WCp(NO)⁺ at the neutral's structure is a mixture of spins (⟨S²⟩ is 1.53, against 0.75 for a pure doublet), and no energy is corrected for that."]}, "run_times": ["ωB97X-D3(BJ) relaxations of a neutral species, with its vibrations, and its single points in four functionals and with spin–orbit coupling, and its ions at that structure, its Hartree–Fock orbitals and its dipole in small fields, in PySCF (13 atoms): 4,436 s on 8 vCPUs (AMD EPYC).", "ωB97X-D3(BJ) single points of a neutral and its cation, with the neutral's Hartree–Fock orbitals and G0W0 levels, in PySCF (13 atoms): 174 s on 8 vCPUs (AMD EPYC)."]}